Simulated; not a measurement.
{"formula": "Cs2Pt3S4", "space_group": "Fmmm", "property": "Seebeck coefficient against doping and temperature", "of": {"carriers": "electrons"}, "method": {"name": "Boltzmann equation at a constant relaxation time, on r²SCAN's bands with spin–orbit coupling and without rVV10", "program": "The DFT code and BoltzTraP2 26.3.1", "known_error": "In our only tests with gaps over 1 eV in r²SCAN, on three oxides and TiCoSb, whose gaps reach 2.2 eV, it fell short of all 14 measured coefficients, typically by a third."}, "notes": ["BoltzTraP2 interpolated the bands from 215 k-points that symmetry leaves distinct, and misses further points near the edges by about 3 meV.", "Each mass is that of one parabolic band with as many electrons and the same conductivity or Seebeck coefficient.", "The values without an axis are for grains of all orientations side by side.", "While one sign of carrier conducts, the coefficient depends on how the relaxation time changes with energy, and not on its length. The second set of values has scattering in proportion to the density of states, which in doped crystals missed measurements by more, nearly always falling short, and sometimes had the wrong sign.", "The highest power factor is sought among the dopings of 10¹⁷ to 10²¹ per cm³ that give the coefficient the carriers' own sign, and leave the Fermi level within 0.5 eV of the gap.", "Doping only moves the Fermi level in the static crystal's bands, which is crude at 10²¹ per cm³. Phonon drag and polarons are left out, and whether the crystal can be so doped or so heated isn't calculated.", "The remaining notes are on the crystal's structure and ground state.", "The gap in r²SCAN+rVV10 is typically 20 to 30% too narrow, by our tests."], "caution": "Some of these results are doubtful; see the notes after them.", "values": {"net_doping_per_cm3": [1e+18, 1e+19, 1e+20, 1e+21], "seebeck_coefficient_microvolt_per_K": {"300 K": [-683, -485, -290, -108], "600 K": [-751, -552, -354, -158], "900 K": [-785, -586, -388, -190]}, "seebeck_coefficient_with_scattering_by_density_of_states_microvolt_per_K": {"300 K": [-614, -416, -226, -68], "600 K": [-706, -508, -310, -122], "900 K": [-755, -557, -359, -167]}, "seebeck_coefficient_by_axis_microvolt_per_K": {"a": {"300 K": [-663, -465, -270, -97], "600 K": [-741, -543, -345, -153], "900 K": [-781, -583, -384, -189]}, "b": {"300 K": [-730, -531, -331, -126], "600 K": [-770, -572, -373, -171], "900 K": [-796, -598, -400, -200]}, "c": {"300 K": [-696, -498, -302, -112], "600 K": [-747, -548, -350, -148], "900 K": [-773, -575, -376, -175]}}, "conductivity_over_relaxation_time_1e18_per_ohm_m_s": {"300 K": [0.019, 0.19, 1.9, 16], "600 K": [0.014, 0.14, 1.3, 12], "900 K": [0.01, 0.1, 0.99, 8.8]}, "conductivity_over_relaxation_time_by_axis_1e18_per_ohm_m_s": {"a": {"300 K": [0.036, 0.36, 3.5, 26], "600 K": [0.022, 0.22, 2.2, 18], "900 K": [0.016, 0.16, 1.6, 14]}, "b": {"300 K": [0.014, 0.14, 1.4, 15], "600 K": [0.012, 0.12, 1.2, 11], "900 K": [0.0097, 0.097, 0.96, 8.9]}, "c": {"300 K": [0.0087, 0.087, 0.87, 8.0], "600 K": [0.0063, 0.063, 0.62, 5.4], "900 K": [0.0045, 0.045, 0.44, 3.9]}}, "undoped_seebeck_coefficient_microvolt_per_K": {"900 K": -458}, "undoped_seebeck_coefficient_with_scattering_by_density_of_states_microvolt_per_K": {"900 K": -159}, "undoped_seebeck_coefficient_by_axis_microvolt_per_K": {"a": {"900 K": -641}, "b": {"900 K": -322}, "c": {"900 K": -233}}, "undoped_conductivity_over_relaxation_time_1e18_per_ohm_m_s": {"900 K": 0.0002}, "undoped_conductivity_over_relaxation_time_by_axis_1e18_per_ohm_m_s": {"a": {"900 K": 0.00029}, "b": {"900 K": 0.00022}, "c": {"900 K": 0.00011}}, "undoped_carriers_of_each_sign_per_cm3": {"900 K": 1.4e+16}, "fermi_level_above_the_conduction_band_bottom_eV": {"300 K": [-0.14, -0.08, -0.02, 0.06], "600 K": [-0.34, -0.23, -0.1, 0.03], "900 K": [-0.57, -0.39, -0.21, -0.02]}, "conductivity_mass_in_electron_masses": {"300 K": [1.4, 1.4, 1.5, 1.7], "600 K": [2.1, 2.1, 2.1, 2.4], "900 K": [2.8, 2.8, 2.9, 3.2]}, "seebeck_mass_in_electron_masses": {"300 K": [4.4, 4.4, 4.4, 4.0], "600 K": [3.7, 3.7, 3.6, 3.3], "900 K": [3.2, 3.2, 3.2, 2.9]}, "highest_power_factor_over_relaxation_time_1e10_W_per_m_K2_s": {"300 K": 23, "600 K": 30, "900 K": 32}, "doping_at_that_power_factor_per_cm3": {"300 K": 5e+20, "600 K": 7e+20, "900 K": 1e+21}, "seebeck_coefficient_at_that_power_factor_microvolt_per_K": {"300 K": -167, "600 K": -190, "900 K": -194}, "gap_of_these_bands_eV": 1.78}, "structure": {"cell": {"a": 6.414, "b": 10.937, "c": 13.447}, "sites": [["Cs", "8i", 0, 0, 0.3444], ["Pt", "4a", 0, 0, 0], ["Pt", "8e", 0.25, 0.25, 0], ["S", "16m", 0, 0.168, 0.1098]], "relaxed_in": "r²SCAN+rVV10", "starting_structure": "a measured one from the Crystallography Open Database"}, "ground_state": {"method": "r²SCAN+rVV10", "program": "dft", "energy_above_hull_meV_per_atom": 0, "magnetic_order": "none"}, "notes_on_the_results": {"notes": ["The bands have a gap of 1.78 eV, against a gap of 1.81 eV without spin–orbit coupling.", "Within 0.3 eV of their bottom, the conduction bands have minima at a point near k = (0.39, 0, 1) (2 valleys), at a point near k = (0, 0.69, 1) (2 valleys, 0.03 eV higher), at the zone-boundary point k = (0, 1, 0) (one valley, 0.12 eV higher) and at a point near k = (0.47, 0.42, 0.72) (2 valleys, 0.24 eV higher). Here k is in the reciprocal axes of the conventional cell. Valleys with a barrier of under 15 meV between them count as one.", "The undoped values hang on the gap, and the coefficient above all on the assumption that electrons and holes have the same relaxation time. At 900 K they hold only for a perfect crystal, since a real one's defects can outnumber so few carriers. At 900 K the coefficient can be tens of μV/K off, since the sums count no state over 18 kT from the Fermi level. At 300 and 600 K the gap is too wide for the sums to give them.", "The remaining notes are on the crystal's structure and ground state.", "Learned potentials relaxed some other structures of this formula and put them higher, and DFT didn't calculate them, so one may still be lower."]}, "run_times": {"this_property": ["r²SCAN single point, 2 runs (9 atoms): 10 s (45 k-points) and 19 s (192 k-points) on 4 vCPUs.", "r²SCAN single point with band energies, 3 runs (9 atoms, 45 k-points): from 10 s (bands at 50 k-points) to 24 s (bands at 73 k-points) on 4 vCPUs, summing to 46 s.", "r²SCAN+SOC single point with band energies, 3 runs (9 atoms, 45 k-points): from 13 s (bands at 42 k-points) to 28 s (bands at 169 k-points) on 16 vCPUs (AMD EPYC), summing to 54 s.", "BoltzTraP2, band interpolation and Boltzmann transport (9 atoms, 7 bands, 215 irreducible k-points): 4 s on 4 vCPUs (Intel Xeon).", "BoltzTraP2, band interpolation and search for valleys (9 atoms, 7 bands, 215 irreducible k-points): 2 s on 4 vCPUs (Intel Xeon).", "Together these used 20 vCPU-minutes."]}}